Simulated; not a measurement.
{"formula": "FeRhPdPt", "space_group": "I-4m2", "property": "magnetocrystalline anisotropy and orbital moments", "method": {"name": "r²SCAN with spin–orbit coupling, in the projected form, by second variation, summed by tetrahedra", "program": "dft", "known_error": "On 20 ferromagnetic metals in our tests, given their measured structures and orders, it had the measured easy direction for 16 and the anisotropy constant within a factor of two for 10, but another order can reverse its sign. r²SCAN has no unique form for spins that can tilt. On 60 random magnets with small cells, in the DFT code but with smearing, older PAW data and coarser k-meshes, the spin–orbit part in its multicollinear form, which we trust less, differed from the projected form's by a median of 21%, and had the other sign for 6. In the projected form, second variation came within 10% of self-consistent runs for 56 of the 58 of those that had both."}, "notes": ["The anisotropy field is 2K/M, the magnetic hardness is √(K/μ₀M²), and the bound on the energy product is for a coercivity as large as that field.", "With so heavy an element, second variation can be a third off a self-consistent result.", "The anisotropy is for 0 K, and includes the dipolar energy. We haven't tested the orbital moments against measurements.", "The remaining notes are on the crystal's structure and ground state.", "r²SCAN puts the magnetic metals Cr, Fe and Co too low in energy beside many of their compounds, so one that has been made can seem unstable, most of all where that element is among its competing phases.", "The magnetic orders were compared without spin–orbit coupling, which is strong on Rh, and can change which is lowest.", "r²SCAN can give a metal moments that are too large, or that the real one lacks, and can choose the wrong order."], "values": {"anisotropy_constant_MJ_per_m3": 11.6, "anisotropy_energy_meV_per_magnetic_atom": 4.1, "easy_axis": "c", "direction_is_clear_of_the_k_point_error": true, "anisotropy_field_T": 27, "magnetic_hardness_parameter": 3.6, "bound_on_the_energy_product_kJ_per_m3": 224, "spin_magnetisation_T": 1.06, "orbital_moments_μB": {"spins along c": {"Fe": 0.067, "Rh": 0.076, "Pd": 0.004, "Pt": 0.135}, "spins along a": {"Fe": 0.081, "Rh": 0.066, "Pd": 0.022, "Pt": 0.119}}}, "structure": {"cell": {"a": 3.832, "c": 7.768}, "sites": [["Fe", "2a", 0, 0, 0], ["Rh", "2b", 0, 0, 0.5], ["Pd", "2c", 0, 0.5, 0.25], ["Pt", "2d", 0, 0.5, 0.75]], "relaxed_in": "r²SCAN", "starting_structure": "a calculated one from the Alexandria database"}, "ground_state": {"method": "r²SCAN", "program": "dft", "energy_above_hull_meV_per_atom": 54, "magnetic_order": "ferromagnetic"}, "notes_on_the_results": {"notes": ["Spin–orbit coupling is added to the collinear state by second variation. In r²SCAN the spin moments within atomic spheres are Fe 3.45, Rh 1.02, Pd 0.44, Pt 0.50 μB. The magnetic atoms are taken to be those of Fe.", "The easy axis is c. Spins at right angles to it, along a, cost 4.13 meV per magnetic atom more, so K = 11.60 MJ/m³, to within about 0.33 from the k-points and how they are summed.", "In meV per magnetic atom, the energy along a less that along c is made of +4.00 from spin–orbit coupling in second variation with smearing, +0.16 from removing the smearing and −0.03 from the dipolar fields between the atoms (without a sample's shape). Half the change in each element's spin–orbit energy is Fe −0.41, Rh −0.51, Pd −0.12, Pt +4.61. That splits what two elements cause together equally between them, and would add up to the first part if second order were exact.", "Orbital moments are means over a site's atoms, projected on orthogonalised (Löwdin) atomic orbitals, in second variation, and positive where parallel to the atom's spin.", "The dipolar part is summed over the spin density of the run without spin–orbit coupling. It leaves out each atom's field on itself, taking an atom to be all the points that lie nearest to it.", "In its projected form, r²SCAN sees the spin density only along the direction that is being tested, so a tilt of the spins away from that direction has no exchange field.", "The finest k-mesh has 6,912 points. The directions' energies are summed on it by tetrahedra, which have no smearing but converge more slowly with the k-mesh. The density, the spin and orbital moments and the elements' shares have a Gaussian smearing of 0.1 eV. The PAW data and the cutoff, of 627 eV, are the defaults of the DFT code."]}, "run_times": {"this_property": ["r²SCAN single point (4 atoms, 864 k-points, spin-polarised): 20 s on 4 vCPUs (Intel Xeon).", "NumPy and SciPy, dipolar sum over the spin density: 1 s on 4 vCPUs (Intel Xeon).", "r²SCAN single point with force-theorem magnetic anisotropy, continued from the converged state (4 atoms, 864 k-points, 6,912-point k-mesh for the non-self-consistent bands, spin-polarised): 2.5 min on 4 vCPUs (Intel Xeon).", "Together these used 11 vCPU-minutes."]}}